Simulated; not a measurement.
{"formula": "YFe2Si2B", "space_group": "P4/mmm", "property": "relaxed structure and formation energy", "method": {"name": "r²SCAN", "program": "dft", "known_error": "On magnetic metals in our tests, it missed measured formation enthalpies by 0.08 eV per atom and volumes by 2% on average. Its competing phases and elements may have used any of our builds. Put on one zero, their energies agreed within 0.13 meV per atom in nine of ten, but about one magnetic run in fifty ended in another state."}, "notes": ["A learned potential took the relaxation's first steps, and DFT finished it. No distortion of lower symmetry was looked for, except any that an order of spins or orbitals brings, so the crystal may be unstable against one.", "The hull is built from a list of measured and predicted phases of these elements, in the same method. Most of those were relaxed by a learned potential and then loosely by DFT, which in a few left the potential's cell as it was.", "In our tests the cohesive energies of 22 transition metals missed by 0.4 eV per atom on average, and a compound carries its elements' errors in proportion.", "The states at the Fermi level are averaged over about 0.1 eV.", "Our list of phases has no other structure of this formula, so none was compared.", "r²SCAN puts the magnetic metals Cr, Fe and Co too low in energy beside many of their compounds, so one that has been made can seem unstable, most of all where that element is among its competing phases. In our tests, the formation energies of CoSb, Co₂P, Zr₂Co, HfCo₂, FeGe, FeSi and Cr₃Si lay about 0.1 to 0.2 eV per atom above measured ones, but those of Pt's alloys with Cr or Fe (CrPt₃, FePt, FePt₃ and Fe₃Pt) lay about as far below.", "r²SCAN can give a metal moments that are too large, or that the real one lacks, and can choose the wrong order."], "structure": {"cell": {"a": 3.956, "c": 5.169}, "sites": [["Y", "1a", 0, 0, 0], ["Fe", "2e", 0, 0.5, 0.5], ["Si", "2h", 0.5, 0.5, 0.2326], ["B", "1b", 0, 0, 0.5]], "relaxed_in": "r²SCAN", "before_relaxation": {"source": "a calculated one from the Alexandria database", "space_group": "P4/mmm", "cell": {"a": 3.884, "c": 5.214}, "sites": [["Y", "1a", 0, 0, 0], ["Fe", "2e", 0, 0.5, 0.5], ["Si", "2h", 0.5, 0.5, 0.2318], ["B", "1b", 0, 0, 0.5]]}}, "values": {"formation_energy_eV_per_atom": -0.465, "energy_above_hull_meV_per_atom": 80, "cohesive_energy_eV_per_atom": 5.29, "band_gap_eV": 0.0, "states_at_fermi_level_per_eV_per_atom": 0.36, "unenhanced_sommerfeld_coefficient_mJ_per_K2_per_mol_of_atoms": 0.84, "density_g_per_cm3": 5.49, "volume_Å3_per_atom": 13.48, "magnetic_order": "ferromagnetic", "kind_of_order_is_decided_in_this_method": true, "net_moment_μB_per_formula_unit": 3.33, "dimensions_of_bonding": 3, "is_polar": false, "nearest_neighbours_Å": {"Fe–B": 1.98, "Si–Si": 2.4, "Y–B": 2.58}, "neighbours": {"Y": "2 B at 2.58 Å (180° apart), 8 Si at 3.04 Å and 8 Fe at 3.25 Å", "Fe": "2 B at 1.98 Å (180° apart), 4 Si at 2.41 Å, 4 Fe at 2.80 Å and 4 Y at 3.25 Å", "Si": "2 Si at 2.40 and 2.76 Å, 4 Fe at 2.41 Å and 4 Y at 3.04 Å", "B": "4 Fe at 1.98 Å and 2 Y at 2.58 Å [BFe₄Y₂ octahedron]"}, "shortest_distances_of_other_pairs_Å": {"Y–Y": 3.96}, "lowest_mixture_of_other_formulas": [{"formula": "YFe2Si2", "space_group": "I4/mmm", "share_of_atoms": 0.625, "formation_energy_eV_per_atom": -0.578, "structure_is_from": "the Materials Project"}, {"formula": "YB4", "space_group": "P4/mbm", "share_of_atoms": 0.208, "formation_energy_eV_per_atom": -0.66, "structure_is_from": "the Materials Project"}, {"formula": "FeSi", "space_group": "P2_13", "share_of_atoms": 0.167, "formation_energy_eV_per_atom": -0.276, "structure_is_from": "the Materials Project"}], "energy_above_that_mixture_meV_per_atom": 80}, "notes_on_the_results": {"notes": ["The formation energy is relative to hcp Y (ferromagnetic in r²SCAN, unlike the real metal; the moments lower that metal by about 40 meV per Y atom), ferromagnetic bcc Fe, diamond Si and α-rhombohedral B."]}, "run_times": {"relaxation_and_ground_state": ["The learned potential PET-OMat, first guess at the structure, which DFT may not use (6 atoms): 7 s on 4 vCPUs (Intel Xeon).", "r²SCAN single point, 18 runs: from 5 s (6 atoms, 500 k-points, light settings) to 23 s (12 atoms, 294 k-points, spin-polarised, light settings) on 4 vCPUs (AMD EPYC), summing to 4.0 min.", "r²SCAN single point, 5 runs (spin-polarised): from 8 s (12 atoms, 245 k-points, light settings) to 14 s (12 atoms, 588 k-points) on 16 vCPUs (AMD EPYC), summing to 59 s.", "r²SCAN relaxation, 5 runs (spin-polarised): from 10 s (6 atoms, 490 k-points, 6 steps) to 34 s (24 atoms, 5×5×5 k-mesh, 7 steps) on 16 vCPUs (AMD EPYC), summing to 98 s.", "r²SCAN relaxation (6 atoms, 490 k-points, 6 steps): 11 s on 4 vCPUs (AMD EPYC).", "r²SCAN single point (24 atoms, 5×5×5 k-mesh, spin-polarised, light settings): 17 s on 16 vCPUs (AMD EPYC).", "r²SCAN single point with band energies (6 atoms, 1,176 k-points, bands at 258 k-points, spin-polarised): 14 s on 16 vCPUs (AMD EPYC).", "Together these used 67 vCPU-minutes."]}}